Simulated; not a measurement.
{"formula": "NiIrSbO6", "space_group": "P4_2nm", "property": "lattice thermal conductivity", "of": {"temperature_K": 600}, "method": {"name": "the phonons' Boltzmann equation with three-phonon, four-phonon and isotope scattering but none by spins, and wave-like tunnelling between branches, on forces from r²SCAN+U", "program": "The DFT code, phono3py 4.13 and FourPhonon 1.3, with our own scripts for the force constants", "known_error": "In our test of r²SCAN near 300 K on 44 crystals that are bonded in three dimensions, it lay typically 13% above single crystals' measured values and 50% above polycrystals', and one in ten was off by a factor of 2. None of those was a metal or a magnet, or held hydrogen."}, "notes": ["The conductivity is a mean over directions, for the perfect lattice as it is at 0 K, whether or not that survives to this temperature.", "The force constants were fitted to the forces in 40 randomly displaced supercells, with Born charges found by perturbation theory with PBEsol+U, on the crystal as relaxed in that, with a U of 2.5 eV on Ir and 6.2 eV on Ni.", "The forces are those of the antiferromagnetic state that was calculated, at 0 K. Heat that the spins carry is left out, and so is their scattering of phonons. That scattering would lower the lattice's part, above all where the spins are disordered. In our test at 300 K, MnF₂, MnO and MnTe, and NiO and Fe₂O₃ with a U, came out at 0.7 to 1.4 times their measured conductivities, but Cr₂O₃ at 3.4 times.", "The strongest bonds set the cubic forces' share, which says little of a loosely held atom.", "The carriers' medians are weighted by the heat that each mode carries, and that of the free path needn't be the product of the other two. These medians follow whichever modes still carry the heat, so more scattering can raise them.", "Branches are counted from the lowest at each wavevector.", "The phonons' mesh has 405 wavevectors, and a listed mode's share of the heat is that of all its equivalent wavevectors together. The modes nearest Γ also stand for the longer waves that the mesh misses, so their shares, and those of the lowest frequencies, depend on the mesh.", "Tunnelling between branches is in the conductivity, and is left out of the shares of the heat and of the medians.", "The crystal is taken as perfectly ordered, and any mixing of its elements on one kind of site, as in a solid solution, would usually lower the conductivity, and greatly if their masses differ widely.", "The heat capacity and the diffusivity too are the vibrations' alone.", "Wavevectors q are in the reciprocal axes of the conventional cell.", "The values leave out spin–orbit coupling.", "The remaining notes are on the crystal's structure and ground state.", "The magnetic orders were compared without spin–orbit coupling, which is strong on Ir, and can change which is lowest.", "r²SCAN+U can choose the wrong magnetic order, or give one to a crystal that really has none."], "caution": "The crystal's structure or ground state is in some doubt; see the notes after the results.", "structure": {"cell": {"a": 4.574, "c": 9.334}, "sites": [["Ni", "2a", 0, 0, 0], ["Ir", "2a", 0, 0, 0.3356], ["Sb", "2a", 0, 0, 0.6685], ["O", "4c", 0.1909, 0.1909, 0.4981], ["O", "4c", 0.1934, 0.1934, 0.1701], ["O", "4c", 0.2015, 0.2015, 0.8314]], "relaxed_in": "r²SCAN+U (U = 2.4 eV on Ni)", "starting_structure": "a calculated one from the Alexandria database"}, "values": {"conductivity_W_per_m_K": 13, "conductivity_by_axis_W_per_m_K": {"a": 12, "b": 12, "c": 16}, "isotopically_pure_conductivity_W_per_m_K": 13, "conductivity_in_100_nm_grains_W_per_m_K": 8.0, "conductivity_by_axis_within_one_100_nm_grain_W_per_m_K": {"a": 7.6, "b": 7.6, "c": 8.8}, "frequency_below_which_heat_is_carried_in_100_nm_grains_cm-1": {"50%": 101, "90%": 215}, "percent_of_heat_by_the_lowest_three_branches_in_100_nm_grains": 62, "lattice_thermal_diffusivity_mm2_per_s": 3.8, "isochoric_heat_capacity_MJ_per_m3_K": 3.48, "heat_carriers": {"median_free_path_nm": 52, "median_speed_km_per_s": 3.4, "median_lifetime_ps": 12, "percent_of_heat_capacity_that_carries_half_the_heat": 0.88}, "frequency_below_which_heat_is_carried_cm-1": {"50%": 80, "90%": 159}, "percent_of_heat_by_frequency_cm-1": {"0 to 50": 24, "50 to 75": 23, "75 to 100": 18, "100 to 125": 16, "125 to 150": 8, "150 to 175": 4, "175 to 200": 1, "200 to 225": 2, "225 to 250": 1, "over 250": 4}, "percent_of_heat_by_branch": {"1": 32, "2": 20, "3": 22, "4": 4, "5": 9, "6": 1, "7 to 54": 11}, "modes_that_carry_the_most_heat": [{"branch": 3, "at": "q = (1/9, 0, 1/5)", "equivalent_wavevectors": 8, "frequency_cm-1": 72, "speed_km_per_s": 6.6, "lifetime_ps": 21, "percent_of_heat": 4.8}, {"branch": 1, "at": "q = (1/9, 0, 0)", "equivalent_wavevectors": 4, "frequency_cm-1": 30, "speed_km_per_s": 3.6, "lifetime_ps": 91, "percent_of_heat": 3.9}, {"branch": 3, "at": "q = (0, 0, 1/5)", "equivalent_wavevectors": 2, "frequency_cm-1": 54, "speed_km_per_s": 7.4, "lifetime_ps": 51, "percent_of_heat": 3.8}, {"branch": 3, "at": "q = (1/9, 0, 0)", "equivalent_wavevectors": 4, "frequency_cm-1": 47, "speed_km_per_s": 5.7, "lifetime_ps": 31, "percent_of_heat": 3.2}, {"branch": 1, "at": "q = (1/9, 0, 1/5)", "equivalent_wavevectors": 8, "frequency_cm-1": 37, "speed_km_per_s": 3.4, "lifetime_ps": 48, "percent_of_heat": 3.0}, {"branch": 1, "at": "q = (1/9, 1/9, 1/5)", "equivalent_wavevectors": 8, "frequency_cm-1": 38, "speed_km_per_s": 3.1, "lifetime_ps": 58, "percent_of_heat": 2.7}, {"branch": 2, "at": "q = (0, 0, 1/5)", "equivalent_wavevectors": 2, "frequency_cm-1": 27, "speed_km_per_s": 3.7, "lifetime_ps": 110, "percent_of_heat": 2.2}, {"branch": 1, "at": "q = (0, 0, 1/5)", "equivalent_wavevectors": 2, "frequency_cm-1": 27, "speed_km_per_s": 3.7, "lifetime_ps": 110, "percent_of_heat": 2.2}], "heat_capacity_weighted_anharmonic_linewidth_percent_of_frequency": 1.8, "cubic_forces_at_classical_thermal_displacements_percent_of_harmonic": 18, "four_phonon_percent_of_heat_carrying_phonons_scattering": 6, "tunnelling_percent_of_conductivity": 4}, "ground_state": {"method": "r²SCAN+U", "program": "dft", "energy_above_hull_meV_per_atom": 34, "magnetic_order": "antiferromagnetic"}, "notes_on_the_results": {"notes": ["The conductivity would be 6% higher without four-phonon scattering, and unchanged in the relaxation-time approximation.", "Our own correction for the longest sound waves, which phono3py's mesh samples poorly, gives 13% of the conductivity.", "The grains' walls are taken to scatter every phonon. The conductivity in grains includes 0.48 W/(m K) of tunnelling, which was calculated again with the walls' scattering added to the modes' widths. The values by axis within one grain include tunnelling.", "Tunnelling isn't calculated again for the mean values without four-phonon scattering and with one isotope of each element, but is held at 0.47 W/(m K).", "By the fitted force constants, the lowest optical mode at Γ is 108 cm⁻¹, moving the atoms mostly perpendicular to c, with 48% of its kinetic energy on Ir, 41% on Sb and 11% on O; and the lowest mode of the waves that double the cell, at Z, is 65 cm⁻¹, moving the atoms mostly perpendicular to c, with 43% of its kinetic energy on Ir, 30% on Sb, 16% on O and 10% on Ni. A mode can be low because its atoms are heavy, so these shares needn't show which atom is held most loosely.", "A separate calculation of its harmonic spectrum, by frozen waves, found no imaginary mode at its own wavevectors.", "The remaining notes are on the crystal's structure and ground state.", "The crystal has moments on Ir, which has no U, and in our tests on such compounds the gap in r²SCAN+U was typically a third of HSE06's."]}, "run_times": {"this_property": ["Drawing of randomly displaced supercells: 3 s on 4 vCPUs (AMD EPYC).", "r²SCAN+U single point, 44 runs (spin-polarised): from 60 s (144 atoms, 4 k-points) to 6.9 min (180 atoms, 12 k-points) on 16 vCPUs (AMD EPYC), summing to 1.7 h.", "PBEsol+U single point, 2 runs (36 atoms, 32 k-points, spin-polarised): 24 to 35 s each on 4 vCPUs (AMD EPYC).", "PBEsol+U single point, 2 runs (36 atoms, spin-polarised): 20 s (100 k-points) and 23 s (128 k-points) on 16 vCPUs (AMD EPYC).", "PBEsol+U search for the lowest filling of the orbitals (36 atoms, 9 k-points, spin-polarised, light settings): 56 s on 4 vCPUs (AMD EPYC).", "PBEsol+U relaxation (36 atoms, 75 k-points, spin-polarised, 6 steps): 31 s on 16 vCPUs (AMD EPYC).", "PBEsol+U single point with band energies, 2 runs (36 atoms, 100 k-points, spin-polarised): 29 s (bands at 16 k-points) and 47 s (bands at 39 k-points) on 16 vCPUs (AMD EPYC).", "PBEsol+U DFPT permittivity and Born charges with their ground state (36 atoms, 100 k-points, further k-points of its own for the field's response, spin-polarised): 2.9 min on 16 vCPUs (AMD EPYC).", "phono3py and FourPhonon, phonon Boltzmann transport with three-phonon scattering and randomly sampled four-phonon processes, after a fit of force constants to given forces (18 atoms, 405 three-phonon q-points): 2.4 min on 16 vCPUs (AMD EPYC).", "Together these used 29 vCPU-hours."]}}